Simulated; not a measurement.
{"material": "amorphous Ge₃₃Se₅₄Te₁₃", "family": "selector and phase-change alloys", "design": {"base": "Se", "second": "Ge", "second_percent": 33, "third": "Te", "third_percent": 13, "fourth": null, "fourth_percent": 0}, "nominal_atomic_percent": {"Ge": 33.0, "Se": 54.0, "Te": 13.0}, "method": "One cell of this glass, which learned potentials quenched from the melt and DFT then relaxed. One cell's values scatter about the glass's. The melts were cooled under a load, which was chosen to bring six trial glasses near their measured densities. So fast a quench leaves more disorder than a real glass has, and the composition may really crystallise or unmix. VASP then calculated the cells in r²SCAN+rVV10 at one k-point, without spin. A cell counts as relaxed if no force is over 0.15 eV/Å. A learned potential proposes how the ions follow a strain or a field, and directions in which it slides are pinned. That can leave one cell's modulus a fifth too high. The moduli are Voigt's averages, an upper bound. Neighbours are counted within 0.4 Å of the sum of their covalent radii but not across four-membered rings, and their means are over the atoms. The mean bond length averages each kind of bond's median. The formation energy is from the elements' crystals and molecules, whose runs had their own cutoff and k-meshes, with no correction. The electrons' responses are plain r²SCAN's. The spectrum is of independent electrons on a finer mesh, with the empty bands raised by HSE06's shift. Tauc's line is fitted where α is 100,000 to 400,000 per cm. The index is at 1550 nm, from that spectrum alone. The index leaves out the defects' absorption, below the Tauc gap or under 0.25 eV in r²SCAN. A nearly gapless cell's index can be a fifth from the others'.", "check_against_measurements": {"summary": "Against measurements on chalcogenide films and glasses, this method's mean error, and its root-mean-square error in a change, were: density 3% low and 4% (32 cases, and 1 with no value); Young's modulus 14% low and 20% (32 cases); index 7% high and 11% (18 cases); dielectric constant κ 4% high and 24% (8 cases, and 2 with no value); Tauc gap 22% low and 29% (27 cases). Over amorphous materials of all sorts, they were 1% high and 2% for 50 bond lengths, and 1% high and 13% for 53 coordination numbers. Between like materials the Tauc gap did no better than predicting no change. There were too few cases to judge dielectric constant κ. No formation energy or thermal conductivity was compared.", "properties": {"density": {"bar": "met", "least_change_taken_as_resolved": "10%"}, "Young's modulus": {"bar": "missed, with an error in a change of 20%, against a bar of 13% and 44% for predicting no change", "least_change_taken_as_resolved": "22%"}, "refractive index": {"bar": "missed, with an error in a change of 11%, against a bar of 3.5% and 22% for predicting no change", "least_change_taken_as_resolved": "13%"}, "mean bond length": {"bar": "missed, with an error in a change of 2.7% among films, against a bar of 2% and 22% for predicting no change", "least_change_taken_as_resolved": "4%"}, "mean coordination number": {"bar": "missed, with an error in a change of 13% (15% among films), against a bar of 10% and 69% for predicting no change", "least_change_taken_as_resolved": "17%"}}, "failed": {"Tauc gap, between like materials": "an error in a change of 29%, against a bar of 9% and 24% for predicting no change"}}, "atoms_in_the_cell": {"Ge": 33, "Se": 54, "Te": 13}, "density_g_per_cm3": 4.386, "youngs_modulus_gpa": 18.48, "mean_coordination": 2.7, "mean_bond_length_angstrom": 2.435, "formation_energy_ev_per_atom": -0.156, "static_dielectric_constant": 10.406, "refractive_index": 2.71, "tauc_gap_ev": 1.198, "bulk_modulus_gpa": 13.264, "shear_modulus_gpa": 7.288, "electronic_dielectric_constant": 6.92, "hse06_gap_between_levels_at_gamma_ev": 1.257, "failures": [], "structure_from_the_learned_potential": {"cubic_cell_side_angstrom": 14.526, "positions_angstrom": {"Ge": [[5.478, 9.179, 14.009], [4.775, 10.904, 11.558], [13.464, 1.103, 5.596], [14.39, 5.738, 9.76], [12.519, 11.81, 12.474], [12.14, 6.192, 7.082], [9.308, 3.409, 13.42], [11.073, 11.25, 9.397], [4.685, 13.666, 2.051], [13.526, 12.574, 1.044], [12.127, 7.016, 1.489], [3.426, 2.293, 0.329], [7.474, 1.758, 10.569], [2.411, 10.854, 2.473], [3.249, 7.539, 9.295], [12.323, 10.363, 1.062], [4.29, 14.067, 10.145], [10.177, 13.047, 0.534], [9.895, 8.861, 7.266], [5.166, 2.795, 11.009], [1.175, 7.614, 1.179], [9.324, 5.948, 1.657], [0.744, 4.229, 6.625], [12.912, 3.165, 12.571], [8.665, 12.417, 6.765], [10.943, 4.121, 10.256], [3.093, 5.452, 2.1], [7.058, 2.696, 6.155], [9.514, 0.974, 5.22], [4.958, 4.415, 7.626], [5.525, 12.328, 4.868], [3.908, 10.803, 8.101], [6.203, 7.241, 1.853]], "Se": [[8.827, 1.665, 7.418], [3.588, 13.209, 7.957], [10.308, 7.318, 14.524], [12.676, 8.869, 2.86], [1.68, 1.11, 13.759], [1.975, 9.701, 8.871], [11.775, 10.264, 7.371], [3.168, 12.62, 11.635], [8.236, 1.389, 12.931], [9.062, 4.87, 11.519], [11.964, 14.26, 1.556], [6.602, 13.958, 10.476], [10.022, 10.887, 1.441], [5.163, 4.963, 9.905], [5.28, 5.356, 2.913], [1.648, 6.58, 10.965], [2.247, 3.258, 2.179], [9.481, 7.725, 9.311], [1.056, 2.234, 5.347], [8.045, 10.121, 6.51], [13.185, 11.886, 10.235], [10.655, 4.523, 7.948], [8.148, 7.356, 3.169], [3.677, 9.017, 12.473], [5.804, 10.417, 9.476], [7.661, 1.875, 4.012], [0.788, 13.085, 2.595], [10.448, 12.984, 12.666], [1.128, 9.872, 0.623], [3.828, 13.934, 4.252], [2.916, 6.519, 14.518], [11.254, 5.336, 2.903], [13.969, 6.292, 0.242], [0.055, 3.581, 8.787], [10.567, 7.285, 5.658], [4.981, 9.291, 1.838], [5.359, 1.047, 0.843], [13.406, 7.534, 8.57], [8.3, 14.285, 1.155], [8.028, 4.156, 0.784], [14.374, 12.95, 13.418], [9.936, 13.183, 4.882], [1.74, 6.943, 3.38], [3.229, 12.399, 0.702], [6.534, 11.118, 13.162], [4.915, 2.126, 7.016], [6.553, 13.444, 6.704], [3.217, 1.632, 10.178], [13.643, 5.455, 5.403], [12.644, 5.437, 11.481], [6.914, 5.053, 6.422], [6.706, 7.148, 14.051], [11.483, 3.333, 14.438], [12.893, 0.379, 7.724]], "Te": [[13.527, 13.05, 4.543], [11.562, 2.307, 4.36], [9.714, 13.386, 8.932], [0.974, 3.348, 12.734], [9.403, 9.786, 10.796], [6.955, 12.381, 2.545], [4.528, 4.019, 13.258], [0.519, 11.807, 6.519], [2.883, 5.847, 6.739], [11.729, 1.727, 10.772], [0.849, 14.04, 8.137], [4.377, 10.066, 5.675], [12.664, 9.356, 13.218]]}}, "structure_relaxed_by_dft": {"cubic_cell_side_angstrom": 14.659, "positions_angstrom": {"Ge": [[5.629, 9.24, 14.119], [4.86, 11.132, 11.728], [13.469, 1.132, 5.581], [0.014, 5.8, 9.799], [12.627, 12.019, 12.621], [12.347, 6.184, 7.073], [9.377, 3.409, 13.357], [11.172, 11.297, 9.486], [4.848, 13.844, 2.228], [13.772, 12.712, 1.06], [12.271, 7.16, 1.455], [3.45, 2.323, 0.344], [7.358, 1.896, 10.467], [2.48, 11.03, 2.57], [3.387, 7.973, 10.268], [12.473, 10.558, 1.087], [4.251, 14.205, 10.238], [10.343, 13.315, 0.643], [10.065, 8.887, 7.293], [5.012, 2.815, 11.013], [1.22, 7.821, 1.135], [9.49, 5.951, 1.536], [0.778, 4.132, 6.545], [13.054, 3.134, 12.613], [8.657, 12.437, 6.873], [11.124, 4.136, 10.244], [3.098, 5.564, 2.019], [7.136, 2.591, 6.354], [9.579, 0.893, 5.33], [4.814, 4.237, 7.625], [5.468, 12.234, 4.929], [3.811, 10.914, 8.344], [6.314, 7.227, 1.748]], "Se": [[8.949, 1.569, 7.558], [3.487, 13.31, 8.107], [10.45, 7.434, 14.61], [12.806, 9.007, 2.854], [1.699, 1.114, 13.917], [1.988, 9.834, 9.395], [11.9, 10.35, 7.451], [3.261, 12.834, 11.888], [8.16, 1.487, 12.798], [9.242, 4.927, 11.484], [12.243, 14.43, 1.616], [6.575, 14.187, 10.491], [10.19, 11.12, 1.493], [4.567, 4.918, 9.864], [5.318, 5.334, 2.736], [1.424, 6.767, 11.375], [2.198, 3.388, 2.092], [9.744, 7.68, 9.318], [0.966, 2.108, 5.257], [8.151, 10.106, 6.609], [13.239, 12.056, 10.355], [10.867, 4.499, 7.925], [8.244, 7.225, 3.103], [3.638, 9.295, 12.704], [5.799, 10.587, 9.632], [7.716, 1.853, 4.174], [0.894, 13.218, 2.639], [10.622, 13.267, 12.893], [1.18, 10.096, 0.654], [3.84, 13.994, 4.374], [2.914, 6.653, 14.579], [11.435, 5.401, 2.804], [14.128, 6.514, 0.183], [0.277, 3.642, 8.826], [10.829, 7.357, 5.653], [5.193, 9.33, 1.797], [5.392, 1.131, 0.964], [13.682, 7.52, 8.523], [8.529, 14.611, 1.21], [8.171, 4.193, 0.64], [14.568, 13.065, 13.522], [10.052, 13.234, 5.054], [1.798, 7.086, 3.325], [3.4, 12.558, 0.837], [6.667, 11.197, 13.282], [5.049, 1.896, 7.27], [6.486, 13.335, 6.859], [3.075, 1.564, 10.292], [13.75, 5.319, 5.367], [12.833, 5.41, 11.448], [6.889, 4.934, 6.656], [6.798, 7.183, 14.054], [11.552, 3.31, 14.416], [12.95, 0.59, 7.771]], "Te": [[13.623, 13.172, 4.549], [11.537, 2.262, 4.331], [9.702, 13.362, 9.077], [0.983, 3.339, 12.84], [9.532, 9.73, 10.797], [7.152, 12.76, 2.82], [4.533, 4.014, 13.351], [0.365, 12.113, 6.687], [2.974, 5.469, 6.203], [11.842, 1.716, 10.796], [0.729, 14.351, 8.257], [4.143, 10.105, 5.942], [12.773, 9.555, 13.358]]}}, "run_times": ["melt and quench on a learned NEP in LAMMPS, and an anneal on PET-MAD-S 1.6, 6 runs (100 atoms): 756 to 1,386 s each on 4 vCPUs (AMD EPYC, Intel Xeon).", "r²SCAN+rVV10 relaxation in VASP, 6 runs (100 atoms): 608 to 5,313 s each on 16 vCPUs (AMD EPYC).", "r²SCAN response to a field in VASP, 4 runs (100 atoms): 1,232 to 4,756 s each on 16 vCPUs (AMD EPYC, Intel Xeon).", "r²SCAN+rVV10 force constants in VASP, 4 runs (100 atoms): 515 to 1,152 s each on 16 vCPUs (AMD EPYC).", "r²SCAN+rVV10 elastic constants in VASP, 6 runs (100 atoms): 994 to 1,449 s each on 16 vCPUs (AMD EPYC).", "HSE06 levels in VASP, 4 runs (100 atoms): 133 to 224 s each on 16 vCPUs (AMD EPYC, Intel Xeon).", "r²SCAN optical spectrum in VASP, 4 runs (100 atoms): 444 to 612 s each on 16 vCPUs (AMD EPYC)."]}